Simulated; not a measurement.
{"material": "amorphous SiO₂/largely crystalline HfO₂ with an oxide layer of Po, at 3.6×10¹⁴ cations/cm²", "family": "thinner and thicker dipole layers between amorphous silica and largely crystalline hafnia", "design": {"dopant": "Po", "codopant": null, "share": 50, "cations": 4}, "added_cations_1e14_per_cm2": {"Po": 3.63}, "method": "Learned potentials made this structure. NEP89 quenched the two films, and PET-MAD relaxed them, and then, with every mass set to 25 u, melted the middle of the stack at 5000 K, held it at 3200 K for 4.5 ps, cooled it to 1400 K in 9 ps and then to 100 K, and relaxed it. r²SCAN at 500 eV (PAW, Γ point, dipole correction) then relaxed it for up to 12 steps, towards 0.12 eV/Å. Atoms tagged 0 stayed where the potentials put them, and those tagged 2 moved as one body. The undoped stacks' and crystalline oxides' values were calculated beforehand in the DFT code, with the same PAW files. A threshold shift is the vacuum step of a blank, which is the same stack with a layer of HfO₂, less this stack's. The blank's layer has as many cations as this one. What HSE06 adds to the blank is taken from a blank with eight. No cell was tested for whether bonds still join the silica to the hafnia.", "check_against_measurements": "At this dose the method failed its check. With La, Al and Y, mean shifts from the blank were 0.165 V off, where predicting no shift gives 0.166, though the three came out in the measured order. From the stack with no layer, which wasn't the check's zero, they were 0.05 V off. The measured values were interpolated or scaled from other doses, and the other elements and quantities are unchecked at this one. No measured shift was compared for Po.", "limits": "There is no silicon channel, gate metal or fixed charge, and the layer was put at the interface by hand. The potentials have no explicit long-range electrostatics. PET-MAD's energies favour large dipoles more than r²SCAN's do, so it probably exaggerates differences between layers. The slab's free faces can set its gap. The melt's height is fixed by an assumed volume for each oxide, which the added thickness mostly repeats.", "note": "This is one small glass. Its step scatters from glass to glass by 0.6 to 1.2 V, depending on the layer, so only the mean of many is a prediction. A state's shares are as the DFT code divides it among the atoms, and another division would give other shares.", "zero_of_the_shifts": "The blank only adds HfO₂ to HfO₂, which should shift nothing, yet its vacuum step lies 0.21 ± 0.05 V from that of the stack with no layer, for an unknown cause. So the zero of these shifts is unsure by about that much, and those from the blank were mostly more negative than the measured ones.", "threshold_shift_of_all_cells_V": {"mean": -0.795, "standard_error": 0.072, "cells": 125, "mean_from_the_stack_with_no_layer": -0.567}, "r2SCAN": {"vacuum_step_hafnia_less_silica_eV": -1.447, "slab_gap_eV": 3.559, "highest_filled_state_shares": {"O": 0.94, "Si": 0.0, "Hf": 0.05, "Po": 0.0}, "lowest_empty_state_shares": {"O": 0.47, "Si": 0.02, "Hf": 0.06, "Po": 0.45}, "threshold_shift_V": -0.509, "largest_force_left_eV_per_angstrom": 0.086, "dopants": {"Po": {"effective_coordination_number": 3.85, "oxygen_bond_angstrom": 2.106, "share_of_its_oxygens_on_Si": 0.38, "share_of_its_oxygens_on_Hf": 0.75}}, "Si_O_Si_bridges": 43, "oxygens_on_one_Si": 11, "O_O_bonds": 0}, "structure_from_the_learned_potentials": {"cell_angstrom": [10.5, 10.5, 28.0], "elements": "O O O O O Si O Si O O O O Si O Si O Si O Si O O O O Si O Si Si Si O Si O O O Si O Si Si O Si Si O O Si O O Si O Si O O O O O O O Si Si O O O O Si O O O O O O Si O O Si O O O O Hf O Hf Hf Hf Hf O O O O O O O Hf O O O O O O Hf O Hf Hf O O O O O O Hf O O O O Hf O Hf O O O Hf O Hf O O O O Hf O O O O O Hf Hf Hf O O Hf Hf O O Hf O Hf Hf Hf O O O O Po O Po Po O O Po O", "tags": "111010001010100110011111111010010001111111010010001100111010000001000010112111222221212221211121221211112122112121212222221122122212111112112112111111111111", "positions_angstrom": [[4.496, 1.636, 10.382], [2.323, 8.148, 10.217], [6.727, 5.389, 13.246], [7.817, 4.798, 8.006], [1.786, 5.148, 10.759], [1.522, 1.25, 6.255], [5.402, 3.393, 7.749], [4.64, 0.647, 6.386], [5.636, 0.596, 12.376], [2.52, 8.545, 5.435], [4.149, 4.595, 9.769], [1.077, 5.396, 6.736], [4.434, 0.371, 9.413], [9.558, 6.74, 7.967], [8.636, 4.002, 6.85], [9.627, 0.861, 9.303], [2.171, 8.726, 11.788], [3.071, 0.876, 6.141], [10.462, 2.067, 8.608], [3.407, 8.075, 12.657], [7.437, 1.672, 17.827], [7.857, 6.849, 9.986], [5.712, 3.216, 12.203], [8.093, 6.069, 13.829], [3.437, 5.766, 17.189], [5.327, 4.618, 12.97], [3.769, 8.004, 14.241], [1.106, 8.886, 6.152], [9.271, 9.005, 10.748], [4.436, 5.568, 5.754], [0.708, 10.421, 5.692], [0.667, 2.947, 9.764], [4.964, 9.688, 5.752], [10.241, 6.297, 6.548], [1.336, 2.779, 5.649], [6.352, 10.137, 11.301], [3.272, 4.593, 11.122], [8.663, 6.982, 12.579], [4.633, 1.986, 11.993], [9.201, 0.158, 10.711], [0.871, 8.519, 12.767], [9.652, 5.041, 9.945], [2.011, 4.146, 6.282], [7.624, 0.512, 10.801], [1.316, 8.785, 7.779], [4.153, 4.334, 8.234], [3.711, 1.551, 13.384], [5.995, 3.208, 6.224], [0.04, 7.7, 5.77], [4.352, 5.691, 7.374], [7.415, 2.775, 14.578], [9.963, 0.877, 11.966], [7.597, 3.036, 6.119], [9.241, 5.176, 5.88], [2.971, 10.304, 9.107], [0.401, 4.284, 10.646], [8.214, 7.845, 11.258], [9.753, 3.099, 7.59], [6.929, 8.702, 11.852], [5.626, 4.54, 5.36], [3.855, 8.33, 7.674], [4.02, 8.399, 6.044], [4.667, 7.1, 5.308], [5.421, 1.825, 5.62], [1.115, 1.322, 7.8], [5.362, 9.722, 10.096], [2.792, 3.655, 7.635], [5.012, 0.698, 7.97], [2.661, 8.774, 8.696], [3.067, 4.83, 5.24], [3.164, 3.098, 11.74], [8.626, 5.834, 8.935], [1.974, 0.368, 19.076], [2.028, 2.728, 15.958], [2.136, 1.946, 22.759], [4.751, 6.868, 14.836], [1.537, 1.245, 17.266], [5.516, 0.062, 19.067], [7.386, 8.343, 22.332], [2.134, 5.757, 21.237], [0.386, 8.344, 22.335], [0.386, 3.093, 22.334], [7.386, 6.87, 20.944], [9.2, 8.153, 18.63], [0.385, 9.595, 20.75], [4.483, 4.15, 14.238], [0.386, 1.622, 20.944], [5.637, 7.198, 22.758], [0.386, 4.345, 20.752], [4.164, 0.692, 15.167], [9.134, 9.637, 22.705], [9.115, 5.462, 19.08], [8.444, 3.987, 16.866], [0.093, 3.81, 12.145], [9.135, 1.946, 22.758], [5.624, 4.519, 16.612], [3.886, 8.343, 22.335], [7.385, 1.62, 20.944], [0.229, 3.96, 15.789], [5.635, 5.757, 21.236], [2.295, 10.375, 11.667], [1.801, 5.128, 15.276], [6.959, 6.549, 17.86], [4.255, 5.469, 12.08], [2.135, 7.196, 22.76], [1.928, 8.172, 18.278], [5.634, 0.507, 21.234], [9.135, 7.196, 22.76], [7.854, 6.9, 15.215], [4.702, 8.16, 17.705], [3.883, 4.343, 20.753], [3.752, 9.549, 18.566], [7.385, 9.594, 20.748], [5.361, 6.527, 16.764], [3.884, 9.593, 20.751], [0.239, 2.857, 17.645], [2.133, 9.638, 22.708], [2.135, 0.508, 21.235], [0.386, 6.871, 20.945], [9.136, 0.508, 21.233], [5.635, 1.947, 22.759], [5.635, 4.389, 22.71], [3.249, 0.12, 16.897], [10.439, 7.826, 16.074], [7.385, 3.092, 22.335], [3.886, 1.621, 20.945], [0.09, 5.578, 17.053], [3.885, 6.869, 20.948], [7.383, 4.344, 20.751], [2.132, 4.388, 22.711], [8.817, 6.722, 17.31], [9.136, 5.757, 21.235], [0.445, 9.155, 14.645], [4.58, 2.319, 16.332], [9.162, 4.854, 14.185], [0.254, 9.297, 18.666], [6.623, 2.748, 16.314], [9.135, 4.386, 22.708], [7.57, 9.153, 16.836], [3.607, 4.108, 15.921], [5.636, 9.638, 22.707], [7.447, 10.276, 18.492], [1.686, 6.772, 16.62], [3.886, 3.092, 22.336], [10.244, 2.451, 14.422], [0.321, 10.319, 16.877], [4.592, 9.353, 14.594], [2.355, 8.016, 15.112], [9.002, 3.426, 18.742], [1.749, 0.262, 14.527], [1.561, 1.445, 12.776], [7.181, 9.381, 14.865], [9.085, 9.888, 14.405], [6.211, 0.646, 15.501], [8.814, 2.968, 13.086], [9.271, 0.313, 19.16]]}, "structure_after_r2SCAN": {"cell_angstrom": [10.5, 10.5, 28.0], "elements": "O O O O O Si O Si O O O O Si O Si O Si O Si O O O O Si O Si Si Si O Si O O O Si O Si Si O Si Si O O Si O O Si O Si O O O O O O O Si Si O O O O Si O O O O O O Si O O Si O O O O Hf O Hf Hf Hf Hf O O O O O O O Hf O O O O O O Hf O Hf Hf O O O O O O Hf O O O O Hf O Hf O O O Hf O Hf O O O O Hf O O O O O Hf Hf Hf O O Hf Hf O O Hf O Hf Hf Hf O O O O Po O Po Po O O Po O", "tags": "111010001010100110011111111010010001111111010010001100111010000001000010112111222221212221211121221211112122112121212222221122122212111112112112111111111111", "positions_angstrom": [[4.407, 1.606, 10.354], [2.287, 8.111, 10.166], [6.698, 5.293, 13.04], [7.817, 4.798, 8.006], [1.738, 5.154, 10.732], [1.522, 1.25, 6.255], [5.402, 3.393, 7.749], [4.64, 0.647, 6.386], [5.538, 0.553, 12.357], [2.52, 8.545, 5.435], [4.127, 4.574, 9.773], [1.077, 5.396, 6.736], [4.401, 0.351, 9.384], [9.558, 6.74, 7.967], [8.636, 4.002, 6.85], [9.568, 0.877, 9.268], [2.067, 8.672, 11.719], [3.071, 0.876, 6.141], [10.462, 2.067, 8.608], [3.297, 8.008, 12.568], [7.183, 1.623, 17.688], [7.824, 6.845, 9.962], [5.625, 3.159, 12.083], [8.006, 5.988, 13.716], [3.293, 5.587, 17.052], [5.27, 4.544, 12.882], [3.632, 7.881, 14.146], [1.106, 8.886, 6.152], [9.2, 9.007, 10.693], [4.436, 5.568, 5.754], [0.708, 10.421, 5.692], [0.651, 2.925, 9.781], [4.964, 9.688, 5.752], [10.241, 6.297, 6.548], [1.336, 2.779, 5.649], [6.291, 10.13, 11.279], [3.207, 4.568, 11.094], [8.608, 6.974, 12.544], [4.512, 1.949, 11.953], [9.131, 0.153, 10.653], [0.748, 8.418, 12.643], [9.617, 5.028, 9.96], [2.011, 4.146, 6.282], [7.559, 0.524, 10.801], [1.316, 8.785, 7.779], [4.153, 4.334, 8.234], [3.582, 1.481, 13.32], [5.995, 3.208, 6.224], [0.04, 7.7, 5.77], [4.352, 5.691, 7.374], [7.273, 2.689, 14.344], [9.888, 0.866, 11.913], [7.597, 3.036, 6.119], [9.241, 5.176, 5.88], [2.935, 10.304, 9.1], [0.37, 4.271, 10.646], [8.166, 7.843, 11.222], [9.753, 3.099, 7.59], [6.882, 8.696, 11.826], [5.626, 4.54, 5.36], [3.855, 8.33, 7.674], [4.02, 8.399, 6.044], [4.667, 7.1, 5.308], [5.421, 1.825, 5.62], [1.115, 1.322, 7.8], [5.327, 9.701, 10.063], [2.792, 3.655, 7.635], [5.012, 0.698, 7.97], [2.661, 8.774, 8.696], [3.067, 4.83, 5.24], [3.064, 3.07, 11.704], [8.626, 5.834, 8.935], [1.604, 0.116, 18.771], [1.887, 2.574, 15.775], [1.751, 1.615, 22.521], [4.599, 6.711, 14.688], [1.298, 0.927, 16.858], [5.135, -0.092, 18.863], [7.0, 8.013, 22.094], [1.749, 5.427, 20.999], [0.0, 8.014, 22.097], [0.0, 2.763, 22.096], [7.001, 6.54, 20.706], [9.152, 7.683, 18.368], [-0.0, 9.265, 20.512], [4.497, 4.017, 14.169], [0.001, 1.292, 20.707], [5.251, 6.868, 22.52], [0.001, 4.014, 20.514], [4.098, 0.56, 15.035], [8.748, 9.307, 22.468], [8.803, 5.103, 18.877], [8.338, 3.829, 16.665], [0.046, 3.767, 12.13], [8.749, 1.615, 22.52], [5.485, 4.377, 16.52], [3.501, 8.013, 22.098], [6.999, 1.29, 20.706], [0.138, 3.786, 15.642], [5.249, 5.426, 20.998], [2.161, 10.323, 11.646], [1.695, 4.963, 15.084], [6.802, 6.41, 17.707], [4.167, 5.432, 12.079], [1.75, 6.866, 22.523], [1.697, 7.969, 18.059], [5.249, 0.177, 20.996], [8.75, 6.866, 22.522], [7.616, 6.745, 15.1], [4.495, 8.006, 17.513], [3.498, 4.013, 20.515], [3.417, 9.316, 18.354], [7.0, 9.264, 20.511], [5.221, 6.39, 16.62], [3.498, 9.263, 20.513], [0.002, 2.489, 17.383], [1.748, 9.308, 22.471], [1.749, 0.178, 20.997], [0.0, 6.541, 20.708], [8.75, 0.178, 20.995], [5.25, 1.617, 22.521], [5.249, 4.059, 22.473], [3.086, -0.056, 16.686], [10.246, 7.414, 15.737], [7.0, 2.762, 22.097], [3.5, 1.291, 20.708], [0.079, 5.276, 17.036], [3.5, 6.539, 20.71], [6.998, 4.014, 20.514], [1.747, 4.058, 22.474], [8.649, 6.3, 17.105], [8.75, 5.427, 20.998], [0.254, 8.939, 14.541], [4.454, 2.175, 16.2], [9.071, 4.786, 14.085], [-0.046, 9.057, 18.435], [6.477, 2.666, 16.097], [8.749, 4.056, 22.47], [7.343, 9.063, 16.7], [3.477, 3.953, 15.79], [5.25, 9.308, 22.47], [7.04, 10.2, 18.27], [1.538, 6.565, 16.46], [3.5, 2.762, 22.098], [10.074, 2.305, 14.279], [0.073, 9.947, 16.567], [4.498, 9.202, 14.507], [2.22, 7.903, 15.006], [8.841, 3.098, 18.525], [1.511, 0.175, 14.487], [1.411, 1.372, 12.745], [7.034, 9.23, 14.73], [8.92, 9.708, 14.236], [6.125, 0.536, 15.343], [8.709, 2.927, 12.94], [8.911, -0.014, 18.903]]}, "run_times": ["melt and quench of 2 cells with the learned potential PET-MAD, 64 runs (156 atoms): 1,996 to 5,693 s each on 4 vCPUs (AMD EPYC, Intel Xeon).", "r²SCAN relaxation, 128 runs (156 atoms): 351 to 2,498 s each on 16 vCPUs (AMD EPYC, Intel Xeon).", "HSE06 single point, 4 runs (156 atoms): 860 to 1,402 s each on 16 vCPUs (AMD EPYC, Intel Xeon)."]}